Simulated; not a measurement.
{"formula": "Ni5Sb", "space_group": "Cmmm", "property": "magnetocrystalline anisotropy and orbital moments", "method": {"name": "r²SCAN with spin–orbit coupling, in the projected form, by second variation, summed by tetrahedra", "program": "dft", "known_error": "On 20 ferromagnetic metals in our tests, given their measured structures and orders, it had the measured easy direction for 16 and the anisotropy constant within a factor of two for 10, but another order can reverse its sign. r²SCAN has no unique form for spins that can tilt. On 60 random magnets with small cells, in the DFT code but with smearing, older PAW data and coarser k-meshes, the spin–orbit part in its multicollinear form, which we trust less, differed from the projected form's by a median of 21%, and had the other sign for 6. In the projected form, second variation came within 10% of self-consistent runs for 56 of the 58 of those that had both."}, "notes": ["The anisotropy field is 2K/M, the magnetic hardness is √(K/μ₀M²), and the bound on the energy product is for a coercivity as large as that field.", "The anisotropy is for 0 K, and includes the dipolar energy. We haven't tested the orbital moments against measurements.", "An element's sites are numbered as they come in the structure."], "caution": "The crystal's structure or ground state is in some doubt; see the notes after the results.", "values": {"anisotropy_constant_MJ_per_m3": 0.42, "anisotropy_energy_meV_per_magnetic_atom": 0.047, "easy_axis": "b", "hard_axis": "c", "direction_is_clear_of_the_k_point_error": true, "anisotropy_field_T": 3.9, "magnetic_hardness_parameter": 2.68, "bound_on_the_energy_product_kJ_per_m3": 15, "spin_magnetisation_T": 0.27, "orbital_moments_μB": {"spins along b": {"Ni1": 0.011, "Ni2": 0.028, "Ni3": 0.043}, "spins along a": {"Ni1": 0.016, "Ni2": 0.022, "Ni3": 0.043}}}, "structure": {"cell": {"a": 3.666, "b": 10.689, "c": 3.64}, "sites": [["Ni", "2a", 0, 0, 0], ["Ni", "4i", 0, 0.3265, 0], ["Ni", "4j", 0, 0.1715, 0.5], ["Sb", "2c", 0.5, 0, 0.5]], "relaxed_in": "r²SCAN", "starting_structure": "a calculated one from the Alexandria database"}, "ground_state": {"method": "r²SCAN", "program": "dft", "energy_above_hull_meV_per_atom": 61, "magnetic_order": "ferromagnetic"}, "notes_on_the_results": {"notes": ["Spin–orbit coupling is added to the collinear state by second variation. In r²SCAN the spin moments within atomic spheres are Ni1 0.17, Ni2 0.38, Ni3 0.46 μB.", "The easiest direction is b. Spins along a cost 0.047 meV per magnetic atom more, and along c, the hardest, 0.169. The barrier between the first two is K = 0.42 MJ/m³, to within about 0.05 from the k-points and how they are summed.", "In meV per magnetic atom, the energy along a less that along b is made of +0.054 from spin–orbit coupling in second variation with smearing, −0.007 from removing the smearing and −0.001 from the dipolar fields between the atoms (without a sample's shape). Half the change in each element's spin–orbit energy is Ni +0.028, Sb +0.031. That splits what two elements cause together equally between them, and would add up to the first part if second order were exact.", "Orbital moments are means over a site's atoms, projected on orthogonalised (Löwdin) atomic orbitals, in second variation, and positive where parallel to the atom's spin.", "The dipolar part is summed over the spin density of the run without spin–orbit coupling. It leaves out each atom's field on itself, taking an atom to be all the points that lie nearest to it.", "In its projected form, r²SCAN sees the spin density only along the direction that is being tested, so a tilt of the spins away from that direction has no exchange field.", "The finest k-mesh has 4,800 points. The directions' energies are summed on it by tetrahedra, which have no smearing but converge more slowly with the k-mesh. The density, the spin and orbital moments and the elements' shares have a Gaussian smearing of 0.1 eV. The PAW data and the cutoff, of 528 eV, are the defaults of the DFT code.", "The remaining notes are on the crystal's structure and ground state.", "Another structure of this formula, one from Alexandria in space group C2/m, lies 7 meV per atom below the crystal.", "DFT often gives a metal weak moments that the real one lacks, so this one's may not be real."]}, "run_times": {"this_property": ["r²SCAN single point (6 atoms, 600 k-points, spin-polarised): 25 s on 4 vCPUs (Intel Xeon).", "NumPy and SciPy, dipolar sum over the spin density: 3 s on 4 vCPUs (Intel Xeon).", "r²SCAN single point with force-theorem magnetic anisotropy, continued from the converged state (6 atoms, 600 k-points, 4,800-point k-mesh for the non-self-consistent bands, spin-polarised): 2.6 min on 4 vCPUs (Intel Xeon).", "Together these used 12 vCPU-minutes."]}}